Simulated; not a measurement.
{"formula": "Cu3Mg3(AsO4)4", "space_group": "P2_1/c", "property": "orbital make-up of the electronic states", "method": {"name": "r²SCAN+U (U = 3 eV on Cu), with Löwdin's projections of the states", "program": "our DFT code", "known_error": "In our tests on eleven compounds of Cr to Ni, VASP's U, which acts on other orbitals than our DFT code's, gave the d states 1 to 9 points more of the valence edge, in one made the lowest empty state another band's, and moved the d states' centre up by up to 0.4 eV and the anion's p down by up to 0.6 in the five where those were compared, while another choice of orbitals often changes a share by 10 to 60% of itself."}, "notes": ["Our DFT code projects the states on free atoms' orbitals, made orthogonal by Löwdin's method, and our own script averages over energy, so counts and shares are approximate.", "A shell's centre is the mean energy of the middle 80% of its filled states, over all its element's atoms, and its marks are the means around their 10% and 90% points. Its count includes its share of the bonds, so a formally empty shell has one too.", "What a shell has below the lowest energy that is counted, as in the 2s bands of N, O and F, is left out, so its count can be short.", "Energies are from the valence-band top, and states are counted down to −12 eV, or −17 for As 4s. A shell may have gaps between its marks, so its centre is a mean and needn't be a level. Weight in a distant band can pull a mark far out, and the centre too.", "The U lowers the filled states of the shell that it acts on and raises the empty ones, so these figures depend on its size.", "The shares of the highest filled and the lowest empty state are means over any states that are degenerate with them. Those within 0.3 eV can differ, since a flatter band nearby can outweigh that state.", "The rest of the states lies in shells that aren't named, such as most elements' outer s, or in no orbital, as between the atoms. Most metals' empty p shells aren't projected on, so their neighbours' counts and shares take in part of that weight.", "The remaining notes are on the crystal's structure and ground state.", "In our tests on ten oxides and oxychlorides of divalent Cu, the gap in r²SCAN with a U missed measured ones by 0.4 eV on average, and was from 1.0 too narrow to 0.4 too wide.", "r²SCAN+U can choose the wrong magnetic order, or give one to a crystal that really has none."], "caution": "The crystal's structure or ground state is in some doubt; see the notes after the results.", "values": {"filled_shells": {"Cu 3d": {"electrons_per_atom": 9.2, "centre_eV": -3.4, "lower_mark_eV": -5.6, "upper_mark_eV": -1.3}, "As 4s": {"electrons_per_atom": 0.5, "centre_eV": -8.83, "lower_mark_eV": -9.4, "upper_mark_eV": -6.8}, "As 4p": {"electrons_per_atom": 1.2, "centre_eV": -4.95, "lower_mark_eV": -6.4, "upper_mark_eV": -2.4}, "O 2p": {"electrons_per_atom": 5.1, "centre_eV": -2.8, "lower_mark_eV": -6.3, "upper_mark_eV": -0.7}}, "shares_within_0.3_eV_of_the_valence_band_top_percent": {"O 2p": 88, "Cu 3d": 9, "As 4p": 1, "the rest": 2}, "shares_within_0.3_eV_of_the_conduction_band_bottom_percent": {"Cu 3d": 67, "O 2p": 25, "As 4p": 1, "As 4s": 1, "the rest": 6}, "shares_of_the_highest_filled_state_percent": {"O 2p": 93, "Cu 3d": 5, "the rest": 2}, "shares_of_the_lowest_empty_state_percent": {"Cu 3d": 66, "O 2p": 25, "As 4p": 2, "As 4s": 1, "the rest": 6}, "other_spins_edge_below_the_valence_band_top_eV": 0.09, "other_spins_edge_above_the_conduction_band_bottom_eV": 0.13, "top_and_bottom_have_opposite_spins": false}, "structure": {"cell": {"a": 8.534, "b": 5.066, "c": 15.577, "beta": 112.08}, "sites": [["Cu", "2a", 0, 0, 0], ["Cu", "4e", 0.2981, 0.0019, 0.6232], ["Mg", "2d", 0.5, 0, 0.5], ["Mg", "4e", 0.1861, 0.5449, 0.7098], ["As", "4e", 0.0849, 0.4981, 0.8988], ["As", "4e", 0.4637, 0.5121, 0.3504], ["O", "4e", -0.0016, 0.1959, 0.1054], ["O", "4e", 0.0696, 0.7091, 0.0893], ["O", "4e", 0.1027, 0.0898, 0.3015], ["O", "4e", 0.2577, 0.0678, 0.4938], ["O", "4e", 0.3121, 0.5955, 0.2447], ["O", "4e", 0.346, 0.108, 0.1533], ["O", "4e", 0.4073, 0.6804, 0.4247], ["O", "4e", 0.4773, 0.1831, 0.3694]], "relaxed_in": "r²SCAN+U (U = 3 eV on Cu)", "starting_structure": "a calculated one from the Materials Project"}, "ground_state": {"method": "r²SCAN+U", "program": "our DFT code", "energy_above_hull_meV_per_atom": 11, "magnetic_order": "ferrimagnetic", "kind_of_order_is_decided_in_this_method": false}, "notes_on_the_results": {"notes": ["The remaining notes are on the crystal's structure and ground state.", "The magnetic order is undecided, since the lowest states are too close to rank with confidence.", "The gap depends on the order: in r²SCAN+U and on the same k-points, another state, with opposed spins and no net moment, has a gap that is 0.18 eV wider.", "The electrons with a U may settle in several states, and this is the lowest that a search found in this cell."]}, "run_times": {"this_property": ["Our DFT code, r²SCAN+U single point with density of states (52 atoms, 45 k-points, 308-point k-mesh for the density of states, spin-polarised): 13 min on 16 vCPUs (Intel Xeon)."]}}